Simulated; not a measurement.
{"formula": "HfCoRhSn", "space_group": "F-43m", "property": "orbital make-up of the electronic states", "method": {"name": "r²SCAN, with Löwdin's projections of the states", "program": "our DFT code", "known_error": "In our tests on 61 crystals, our DFT code and VASP agreed within 0.05 eV on a centre and 1 point on a share nine times in ten, but another choice of orbitals often changes a share by 10 to 60% of itself, and typically moves a centre by 0.1 eV, or by 0.3 for an early metal's d and 0.7 for a metal's p."}, "notes": ["Our DFT code projects the states on free atoms' orbitals, made orthogonal by Löwdin's method, and our own script averages over energy, so counts and shares are approximate.", "A shell's centre is the mean energy of the middle 80% of its filled states, over all its element's atoms, and its marks are the means around their 10% and 90% points. Its count includes its share of the bonds, so a formally empty shell has one too.", "Energies are from the Fermi level, and states are counted down to −12 eV, or −17 for Hf 5d, Sn 5s and Sn 5p. A shell may have gaps between its marks, so its centre is a mean and needn't be a level. Weight in a distant band can pull a mark far out, and the centre too.", "Densities of states are of both spins, and are converged to about 5%, except beside narrow peaks and in dips. Those at the Fermi level are averaged over about 0.1 eV, so beside a steep edge they take in its tail.", "The rest of the states lies in shells that aren't named, such as most elements' outer s, or in no orbital, as between the atoms. Most metals' empty p shells aren't projected on, so their neighbours' counts and shares take in part of that weight.", "These states are calculated without spin–orbit coupling, which would split Hf 5d and Sn 5p.", "The remaining notes are on the crystal's structure and ground state.", "r²SCAN puts the magnetic metals Cr, Fe and Co too low in energy beside many of their compounds, so one that has been made can seem unstable, most of all where that element is among its competing phases.", "r²SCAN can give a metal moments that are too large, or that the real one lacks, and can choose the wrong order."], "structure": {"cell": {"a": 6.374}, "sites": [["Hf", "4a", 0, 0, 0], ["Co", "4c", 0.25, 0.25, 0.25], ["Rh", "4d", 0.75, 0.75, 0.75], ["Sn", "4b", 0.5, 0.5, 0.5]], "relaxed_in": "r²SCAN", "starting_structure": "a calculated one from the Alexandria database"}, "values": {"filled_shells": {"Hf 5d": {"electrons_per_atom": 3.1, "centre_eV": -3.15, "lower_mark_eV": -6.6, "upper_mark_eV": -0.8}, "Co 3d": {"electrons_per_atom": 7.8, "centre_eV": -2.6, "lower_mark_eV": -4.3, "upper_mark_eV": -1.3}, "Rh 4d": {"electrons_per_atom": 8.4, "centre_eV": -3.33, "lower_mark_eV": -5.1, "upper_mark_eV": -1.8}, "Sn 5s": {"electrons_per_atom": 1.3, "centre_eV": -9.08, "lower_mark_eV": -10.2, "upper_mark_eV": -4.7}, "Sn 5p": {"electrons_per_atom": 3.0, "centre_eV": -4.21, "lower_mark_eV": -6.3, "upper_mark_eV": -1.3}}, "states_at_the_fermi_level_per_eV_per_atom": 0.15, "mean_states_per_eV_per_atom_in_ranges_from_the_fermi_level": {"−1.5 to 0 eV": 0.5, "−0.3 to 0 eV": 0.2, "0 to 0.3 eV": 0.15, "0 to 1.5 eV": 0.49}, "shares_at_the_fermi_level_percent": {"Hf 5d": 44, "Rh 4d": 20, "Co 3d": 13, "Sn 5p": 12, "Sn 5s": 1, "the rest": 10}, "states_at_the_fermi_level_per_eV_per_atom_of_its_element": {"Hf 5d": 0.27, "Co 3d": 0.078, "Rh 4d": 0.13, "Sn 5s": 0.005, "Sn 5p": 0.075}}, "ground_state": {"method": "r²SCAN", "program": "our DFT code", "energy_above_hull_meV_per_atom": 4, "magnetic_order": "ferromagnetic"}, "notes_on_the_results": {"notes": ["Within 1.5 eV of the Fermi level the density of states, per eV and atom and averaged over about 0.1 eV, is highest (1.37) at the lower end of that range. Within 1.5 eV of the Fermi level it is lowest (0.13) at +0.10 eV."]}, "run_times": {"this_property": ["Our DFT code, r²SCAN single point with density of states (4 atoms, 10×10×10 k-mesh, 18×18×18 k-mesh for the density of states, spin-polarised): 66 s on 4 vCPUs (AMD EPYC)."]}}